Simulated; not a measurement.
{"formula": "Ru2PdGa3", "space_group": "Cmmm", "property": "surface energy and work function", "of": {"face": "(0 0 1)", "termination": "half a plane of Ga, with Ru2Pd at 1.54 Å beneath it as cut"}, "method": {"name": "r²SCAN on a slab", "program": "dft", "known_error": "In our r²SCAN tests, work functions were 0.2 eV too low on average and up to 0.7 (37 faces of 16 crystals), and five elements' mean surface energies within 21% of measurement; compounds' are untested."}, "notes": ["The surface stress is rough: in our test on one face of a metal, it went from 0.8 to 1.9 N/m with the mesh and the thickness.", "The cut leaves half of one plane on each side, and a face that ends in a whole plane can have very different values.", "The cut breaks 29.9 Ga–Ga (2.85 to 3.07 Å), 29.9 Ru–Ga (2.56 to 2.61 Å), 14.9 Pd–Ga (2.60 to 2.70 Å), 7.5 Ru–Ru (3.07 Å) and 3.7 Pd–Pd (3.07 Å) bonds per nm², for the two new faces together.", "The slab is bare and stoichiometric. A learned potential (PET-OMat) chose its cut and starting positions, from which r²SCAN relaxed it. A reconstruction may have been missed, and no other thickness was tried."], "caution": "The crystal's structure or ground state is in some doubt; see the notes after the results.", "values": {"surface_energy_J_per_m2": 2.09, "work_function_eV": 4.62, "tensile_surface_stress_averaged_over_directions_N_per_m": 1.1, "outer_atoms_move_out_from_slab_middle_A": {"Ga": -0.24}}, "structure": {"cell": {"a": 4.194, "b": 12.764, "c": 3.074}, "sites": [["Ru", "4i", 0, 0.3399, 0], ["Pd", "2a", 0, 0, 0], ["Ga", "2c", 0.5, 0, 0.5], ["Ga", "4j", 0, 0.1742, 0.5]], "relaxed_in": "r²SCAN", "starting_structure": "a guess, made by putting other elements into another crystal's structure, and relaxing or resizing it with learned potentials", "slab": {"atoms": 60, "thickness_A": 15.4, "surface_cell": {"a": 4.19, "b": 12.76, "gamma": 90.0}}}, "ground_state": {"method": "r²SCAN", "program": "dft", "energy_above_hull_meV_per_atom": 0, "magnetic_order": "none"}, "notes_on_the_results": {"notes": ["The remaining notes are on the crystal's structure and ground state.", "Learned potentials relaxed some other structures of this formula and put them higher, and DFT didn't calculate them, so one may still be lower."]}, "run_times": {"this_property": ["The learned potential PET-OMat, first guess at the structure, which DFT may not use (6 atoms): 8 s on 4 vCPUs (AMD EPYC).", "The learned potential PET-OMat, screening and relaxations of candidate slabs, 4 runs (at most 112 atoms): from 25 s (1 face) to 1.9 min (13 faces) on 16 vCPUs, summing to 3.6 min.", "r²SCAN relaxation in a fixed cell, 4 runs (cell with vacuum, 4 steps): from 11 s (12 atoms, 108 k-points) to 2.0 min (48 atoms, 36 k-points) on 16 vCPUs (Intel Xeon), summing to 4.7 min.", "r²SCAN single point (12 atoms, 234 k-points, cell with vacuum): 60 s on 4 vCPUs (Intel Xeon).", "r²SCAN single point, 7 runs: from 15 s (6 atoms, 2,574 k-points) to 2.0 min (60 atoms, 65 k-points, cell with vacuum) on 16 vCPUs, summing to 6.3 min.", "Together these used 4.0 vCPU-hours.", "These runs were for 4 cuts of its faces together."]}}